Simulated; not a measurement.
{"formula": "LaAgTa2O7", "space_group": "I-4m2", "property": "lattice thermal conductivity", "of": {"temperature_K": 300}, "method": {"name": "harmonic phonons by finite displacements in r²SCAN", "program": "Our DFT code for the forces and phonopy 4.13 for the interpolation, with our own scripts for the force constants and sums", "known_error": "In our tests of r²SCAN, 11 of 136 crystals with a measured structure had an imaginary mode, and in 7 crystals whose lowest mode was at 20i to 73i cm⁻¹, VASP's lay within 9 cm⁻¹ of it."}, "notes": ["Wavevectors q are in the reciprocal axes of the conventional cell.", "The values leave out spin–orbit coupling.", "The remaining notes are on the crystal's structure and ground state.", "r²SCAN puts Cu's and Ag's filled d levels too high, so such a compound's gap is typically 0.8 to 1.5 eV too narrow, and can close.", "With spin–orbit coupling a gap in r²SCAN is usually too narrow, so it needn't be nearer the real one than the gap without."], "values": {"conductivity_W_per_m_K": null}, "structure": {"cell": {"a": 3.886, "c": 21.496}, "sites": [["Ag", "2a", 0, 0, 0], ["La", "2c", 0, 0.5, 0.25], ["Ta", "4f", 0, 0.5, 0.6446], ["O", "2d", 0, 0.5, 0.75], ["O", "4e", 0, 0, 0.1637], ["O", "4e", 0, 0, 0.3352], ["O", "4f", 0, 0.5, 0.5613]], "relaxed_in": "r²SCAN", "starting_structure": "a calculated one from the Materials Project"}, "ground_state": {"method": "r²SCAN", "program": "our DFT code", "energy_above_hull_meV_per_atom": 57, "magnetic_order": "none"}, "notes_on_the_results": {"notes": ["No conductivity was calculated, since the Boltzmann equation needs every phonon to be real.", "There are imaginary modes at 1 of the 4 wavevectors that were calculated. The lowest calculated mode is 93i cm⁻¹ at q = (1/2, 1/2, 0). It has 75% of its kinetic energy on O and 23% on La. O moves furthest. So the crystal would distort at 0 K, unless zero-point motion prevents it. Heat can make such a structure stable, which harmonic phonons can't show."]}, "run_times": {"this_property": ["Our DFT code, r²SCAN single point (11 atoms, 200 k-points): 25 s on 4 vCPUs (Intel Xeon).", "Our DFT code, r²SCAN single point, 51 runs: from 11 s (11 atoms, 200 k-points) to 63 s (22 atoms, 100 k-points) on 16 vCPUs (Intel Xeon), summing to 24 min.", "Our DFT code, r²SCAN DFPT permittivity and Born charges with their ground state (11 atoms, 100 k-points, further k-points of its own for the field's response): 27 s on 16 vCPUs (Intel Xeon).", "phonopy, phonon spectrum and thermal properties from given force constants (11 atoms): 3 s on 4 vCPUs (AMD EPYC).", "phonopy, phonon density of states from given force constants (11 atoms): 2 s on 4 vCPUs (AMD EPYC).", "Together these used 6.5 vCPU-hours."]}}